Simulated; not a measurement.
{"reaction": "TaCl4(NHiPr) → TaCl4(NH2) + propene", "what": "Loss of an alkene from NHiPr in tetrachloro(isopropylamido)tantalum, in the gas", "ligands": {"NHiPr": "isopropylamido", "NH2": "amido"}, "about": "Each species is calculated as one uncharged molecule in vacuum, in its lowest form found, whatever its form in a real solid, liquid or vapour. Molecules are chosen to fill series, and some have never been made.", "series": ["Loss of an alkene from X in TaCl4X, in the gas"], "method": {"program": "The DFT code, in Gaussian basis sets, with all electrons and scalar relativity (X2C).", "structures": "Shapes, conformers and spins were searched with the learned potential OrbMol-v2. The lowest few of each spin were then relaxed in PBE0-D3(BJ), which also gave the harmonic vibrations. That used x2c-TZVPPall on C and H, and the energies' basis on other atoms.", "energies": "Single points on those structures, each with a search for lower electronic states, in x2c-TZVPPall (quadruple zeta from K on) with added diffuse functions, and with no counterpoise correction. Open shells are unrestricted, and so is a singlet where that lowers it. Each species has the spin that is lowest in ωB97M-V, which is the main method. ωB97M(2) is a double hybrid.", "CCSD(T)": "On restricted Hartree–Fock orbitals, in x2c-TZVPPall, plus MP2's change on going to x2c-QZVPPall with added diffuse functions. Hf to Hg instead have cc-pwCVTZ-PP and cc-pwCVQZ-PP, with core potentials. The valence is correlated, with any shells just under it, and the rest is frozen. It isn't extrapolated to a complete basis.", "thermal_terms": "An ideal gas at 1 bar, of rigid rotors with PBE0-D3(BJ)'s unscaled harmonic vibrations. The entropy of modes under about 100 cm⁻¹ is damped by Grimme's formula. Only one conformer counts, so entropies and free energies of floppy molecules are rough. All the methods share these terms, and the spin–orbit shift.", "charges_and_bond_orders": "Intrinsic charges and spin populations come from the DFT code's own form of intrinsic atomic orbitals, and bond orders are Wiberg–Mayer indices in similar orbitals.", "spin_orbit_coupling": "Its shift is that of self-consistent two-component PBE0, in a triple-zeta basis with spin–orbit core potentials on heavy atoms. A light degenerate radical has its first-order lowering instead, and a free F, Cl or Br atom has its hydride's shift plus that lowering (an atom's from the DFT code's built-in PBE atom)."}, "check_against_measurements": "This kind of step is unchecked, as the check had no such case. On 16 measured enthalpies of reductive elimination (of H2, CH4, SiH4 or a halogen, mostly from groups 13 and 14), ωB97M-V is off by a mean of 11 kJ/mol (3.7%), and passes the marks that were set beforehand.", "check_of_the_search": "Of 139 random reactions that were searched again, with 2.5 times the effort and other random starts, 0 of 263 species and 2 of 32 saddles came out over 4 kJ/mol lower. The largest fall in a barrier was 41 kJ/mol (13%). The reaction enthalpies moved by a mean of 0.1 kJ/mol (0.04%). That leaves out 1 whose repeat hadn't ended.", "products_less_reactants": {"enthalpy_at_298_K_kJ_per_mol": {"ωB97M-V": 74.3, "PBE0-D3(BJ)": 86.1, "r²SCAN-D4": 76.2, "ωB97M(2)": 81.8, "CCSD(T)": 77.9}, "agreement": "The 5 values agree on its sign. They span 12 kJ/mol, or 16% of ωB97M-V's.", "its_parts_kJ_per_mol": {"ωB97M-V electronic energy": 85.2, "spin–orbit shift": 0.0, "PBE0-D3(BJ) zero-point energy": -12.5, "heating to 298 K": 1.5}, "PBE0-D3(BJ)_entropy_at_298_K_J_per_mol_K": 169, "ωB97M-V_Gibbs_energy_at_1_bar_kJ_per_mol": {"298 K": 24, "500 K": -12, "700 K": -49}, "D3(BJ)_dispersion's_part_of_PBE0's_value_kJ_per_mol": 15.8}, "barrier": {"path": "One step, in the reactant's spin, in which a hydrogen moves from the alkyl group's second carbon to the ligand's donor atom, whose bond to that group breaks. No other mechanism was searched, and one may be faster.", "search": "It's the lowest found in 24 tries with the learned potential OrbMol-v2, refined in PBE0-D3(BJ). Only the potential's own saddle, which lies close by, was followed downhill to both sides.", "check_against_measurements": "This kind of step is unchecked, as the check had no such case. A check on 9 measured activation energies (of β-hydride elimination from alkyls of B, Al and Ga, and of the decay of SiH4, Si2H6 and GeH4) missed its marks, as only 5 gave a saddle in PBE0. With ωB97M-V added for such saddles, 9 of the same cases give one, and ωB97M-V is off by a mean of 10 kJ/mol (6.3%), and most on Si2H6, whose saddle lies under its products. Its changes between like molecules are 83% off, and too few are clear for a verdict.", "from_the_separate_reactants_to_the_saddle_without_tunnelling": {"enthalpy_at_298_K_kJ_per_mol": {"ωB97M-V": 225.5, "PBE0-D3(BJ)": 236.7, "r²SCAN-D4": 226.6, "ωB97M(2)": 229.5, "CCSD(T)": 234.6}, "agreement": "The 5 values agree on its sign. They span 11 kJ/mol, or 5% of ωB97M-V's.", "its_parts_kJ_per_mol": {"ωB97M-V electronic energy": 245.3, "spin–orbit shift": 0.1, "PBE0-D3(BJ) zero-point energy": -22.2, "heating to 298 K": 2.2}, "PBE0-D3(BJ)_entropy_at_298_K_J_per_mol_K": 11, "ωB97M-V_Gibbs_energy_at_1_bar_kJ_per_mol": {"298 K": 222, "500 K": 219, "700 K": 216}, "D3(BJ)_dispersion's_part_of_PBE0's_value_kJ_per_mol": -3.6}, "saddle_in_PBE0-D3(BJ)": {"imaginary_wavenumber_cm⁻¹": 429, "breaking": [{"bond": "C–H", "length_Å": 1.15, "order": 0.69}, {"bond": "N–C", "length_Å": 2.85, "order": 0.05}], "forming": [{"bond": "N–H", "length_Å": 2.024, "order": 0.06}], "moving_hydrogen's_intrinsic_charge_e": 0.31, "centre's_intrinsic_charge_e": 1.31, "atoms_Å": "Ta 0.000 0.000 0.000; Cl 0.102 1.287 1.940; Cl -0.348 -0.263 -2.368; Cl -2.383 0.313 0.069; Cl 2.165 0.660 -0.532; C -1.143 -3.651 -1.755; C -2.007 -2.803 -0.969; C -2.542 -3.101 0.302; N 0.139 -1.689 0.540; H -0.814 -4.558 -1.254; H -1.747 -3.917 -2.639; H -0.321 -3.053 -2.161; H -2.228 -1.818 -1.382; H -3.438 -2.549 0.576; H -2.474 -4.130 0.643; H -1.698 -2.498 0.798; H 0.656 -2.476 0.899"}}, "rates": {"method": "Transition-state theory for this one path, with no tunnelling or recrossing. It's capped where the step or its reverse would outrun the collisions of hard spheres 5 Å across. It's the forward rate alone, in the high-pressure limit, so a small molecule at a reactor's pressure can be far slower, and a surface far faster. The rates aren't checked against measurements, and an error of 10 kJ/mol changes one 8-fold at 300 °C. The methods share their entropies, whose error can be tenfold too, and isn't in the spread.", "200 °C": {"log10_of_the_rate_per_s": {"ωB97M-V": -11.3, "PBE0-D3(BJ)": -12.5, "r²SCAN-D4": -11.4, "ωB97M(2)": -11.7, "CCSD(T)": -12.3}, "spread_across_methods_in_powers_of_ten": 1.2, "in_ωB97M-V": {"set_by": "the saddle", "ΔH_kJ_per_mol": 227, "log10_of_the_prefactor_of_exp(−ΔH/RT)_per_s": 13.8}}, "300 °C": {"log10_of_the_rate_per_s": {"ωB97M-V": -6.8, "PBE0-D3(BJ)": -7.8, "r²SCAN-D4": -6.9, "ωB97M(2)": -7.2, "CCSD(T)": -7.6}, "spread_across_methods_in_powers_of_ten": 1.0, "in_ωB97M-V": {"set_by": "the saddle", "ΔH_kJ_per_mol": 228, "log10_of_the_prefactor_of_exp(−ΔH/RT)_per_s": 14.0}}, "400 °C": {"log10_of_the_rate_per_s": {"ωB97M-V": -3.6, "PBE0-D3(BJ)": -4.5, "r²SCAN-D4": -3.7, "ωB97M(2)": -4.0, "CCSD(T)": -4.4}, "spread_across_methods_in_powers_of_ten": 0.9, "in_ωB97M-V": {"set_by": "the saddle", "ΔH_kJ_per_mol": 228, "log10_of_the_prefactor_of_exp(−ΔH/RT)_per_s": 14.1}}}, "species": [{"species": "TaCl4(NHiPr)", "name": "tetrachloro(isopropylamido)tantalum", "formula": "C3H8Cl4NTa", "spin": "singlet", "starts_relaxed": {"by the learned potential": 32, "by DFT, until clearly higher": 1}, "in_PBE0-D3(BJ)": {"bonds_to_the_centre": [{"ligand": "Cl", "count": 2, "distances_Å": {"Ta–Cl": 2.294}, "bond_order": 0.96, "relaxed_force_constant_N_per_m": 233, "ligand's_intrinsic_charge_e": -0.31}, {"ligand": "Cl", "count": 1, "distances_Å": {"Ta–Cl": 2.318}, "bond_order": 0.94, "relaxed_force_constant_N_per_m": 216, "ligand's_intrinsic_charge_e": -0.31}, {"ligand": "Cl", "count": 1, "distances_Å": {"Ta–Cl": 2.331}, "bond_order": 0.9, "relaxed_force_constant_N_per_m": 206, "ligand's_intrinsic_charge_e": -0.34}, {"ligand": "NHiPr", "count": 1, "distances_Å": {"Ta–N": 1.926}, "bond_order": 1.2, "relaxed_force_constant_N_per_m": 390, "ligand's_intrinsic_charge_e": -0.1}], "angles_degrees": {"Cl–Ta–Cl": [91, 126, 177], "Cl–Ta–N": [88, 89, 117]}, "centre's_charge_e": {"intrinsic": 1.38, "Bader": 2.64}, "dipole_moment_D": 3.62, "highest_filled_level_eV": -8.16, "orbital_gap_eV": 4.97, "zero_point_energy_kJ_per_mol": 304.2, "entropy_at_298_K_J_per_mol_K": 502, "strongest_harmonic_infrared_bands_[cm⁻¹,km/mol]": [[358, 169], [391, 134], [569, 63], [1134, 131], [1396, 88]], "atoms_Å": "Ta 0.000 0.000 0.000; Cl -0.461 1.564 1.614; Cl 1.175 0.365 -1.937; Cl -1.987 0.490 -1.089; Cl 1.963 -0.609 1.101; C -1.636 -3.404 -1.244; C -1.858 -2.561 0.001; C -2.238 -3.404 1.205; N -0.653 -1.785 0.308; H -0.819 -4.113 -1.091; H -2.537 -3.970 -1.485; H -1.387 -2.772 -2.097; H -2.655 -1.844 -0.196; H -3.154 -3.960 1.004; H -1.453 -4.129 1.436; H -2.399 -2.779 2.085; H 0.035 -2.373 0.767"}}, {"species": "TaCl4(NH2)", "name": "amidotetrachlorotantalum", "formula": "H2Cl4NTa", "spin": "singlet", "starts_relaxed": {"by the learned potential": 24, "by DFT, until clearly higher": 3}, "in_PBE0-D3(BJ)": {"bonds_to_the_centre": [{"ligand": "Cl", "count": 2, "distances_Å": {"Ta–Cl": 2.282}, "bond_order": 0.99, "relaxed_force_constant_N_per_m": 246, "ligand's_intrinsic_charge_e": -0.29}, {"ligand": "Cl", "count": 2, "distances_Å": {"Ta–Cl": 2.318}, "bond_order": 0.94, "relaxed_force_constant_N_per_m": 218, "ligand's_intrinsic_charge_e": -0.32}, {"ligand": "NH2", "count": 1, "distances_Å": {"Ta–N": 1.941}, "bond_order": 1.16, "relaxed_force_constant_N_per_m": 405, "ligand's_intrinsic_charge_e": -0.18}], "angles_degrees": {"Cl–Ta–Cl": [92, 121, 171], "Cl–Ta–N": [85, 86, 119]}, "centre's_charge_e": {"intrinsic": 1.4, "Bader": 2.66}, "dipole_moment_D": 2.25, "highest_filled_level_eV": -8.74, "orbital_gap_eV": 5.41, "zero_point_energy_kJ_per_mol": 82.4, "entropy_at_298_K_J_per_mol_K": 406, "strongest_harmonic_infrared_bands_[cm⁻¹,km/mol]": [[364, 159], [401, 126], [524, 156], [710, 91], [3587, 88]], "atoms_Å": "Ta 0.000 0.000 0.000; Cl -1.663 -0.964 -1.230; Cl 1.634 -0.721 -1.478; Cl 0.573 2.189 -0.295; Cl -1.458 0.521 1.727; N 0.943 -1.061 1.323; H 0.654 -1.136 2.286; H 1.775 -1.595 1.121"}}, {"species": "propene", "name": "propene", "formula": "C3H6", "smiles": "C=CC", "spin": "singlet"}], "run_times": ["search over shapes, conformers and spins, with the learned potential OrbMol-v2, 3 runs (8 to 17 atoms): 18 to 187 s each on 4 vCPUs (AMD EPYC).", "PBE0-D3(BJ) relaxations and vibrations, in the DFT code, 2 runs (8 to 17 atoms): 350 to 610 s each on 8 vCPUs (AMD EPYC).", "single points in four functionals, with PBE0's charges and bond orders, in the DFT code, 3 runs (8 to 17 atoms): 60 to 285 s each on 8 vCPUs (AMD EPYC, Intel Xeon).", "PBE0-D3(BJ) relaxations and vibrations, in the DFT code (9 atoms): 12 s on 4 vCPUs (AMD EPYC).", "single points in four functionals, with PBE0's charges and bond orders, in the DFT code (9 atoms): 27 s on 4 vCPUs (AMD EPYC).", "PBE0 single points without and with spin–orbit coupling, in the DFT code, 2 runs (17 atoms): 26 to 36 s each on 8 vCPUs (AMD EPYC, Intel Xeon).", "CCSD(T) in a triple-zeta basis, and MP2 in a quadruple-zeta one, in the DFT code, 2 runs (17 atoms): 572 to 655 s each on 32 vCPUs (AMD EPYC).", "PBE0 single points without and with spin–orbit coupling, in the DFT code, 2 runs (8 to 9 atoms): 4 to 10 s each on 4 vCPUs (AMD EPYC).", "CCSD(T) in a triple-zeta basis, and MP2 in a quadruple-zeta one, in the DFT code (8 atoms): 55 s on 16 vCPUs (AMD EPYC).", "CCSD(T) in a triple-zeta basis, and MP2 in a quadruple-zeta one, in the DFT code (9 atoms): 7 s on 8 vCPUs (AMD EPYC).", "search for the saddle point, with the learned potential OrbMol-v2 (17 atoms): 233 s on 4 vCPUs (AMD EPYC).", "PBE0-D3(BJ) saddle search and vibrations, in the DFT code (17 atoms): 434 s on 8 vCPUs (AMD EPYC)."]}